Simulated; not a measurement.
{"fragment": "SiH3", "formula": "SiH3", "covered_by": "Si*, 6 in the cell, or 5.4 a nm²", "face": "Mo(321)", "about": "Part of a network of reactions for the thermal atomic layer deposition of Mo on itself. The slab was cut from the crystal at rev-vdW-DF2's lattice (a = 3.149 Å), and is 8.2 Å thick, with its lowest 45% of atoms held. It has narrow (110) terraces, between close-packed steps. In rev-vdW-DF2's tests of this slab with Cl, CO and an adatom, a finer k-mesh than the energies' moved an energy of adsorption by up to 0.02 eV (0.9%), a wider cell (where the site was the same) by 0.010 eV (0.5%), and more held layers by 0.007 eV (0.4%), where the percentages are of those energies' mean size.", "method": "Plane-wave PAW DFT in our DFT code. rev-vdW-DF2 made the structures and vibrations, from starts that learned potentials proposed, and r²SCAN+rVV10, optB88-vdW and RPBE are single points on those structures. optB88-vdW is close kin to rev-vdW-DF2, so their agreement shows little. RPBE has no dispersion, so it binds large fragments too weakly, to the slab and to each other. A star marks what is adsorbed. Energies are electronic, with no zero-point energy unless they say so. PET-MAD ran with D3 dispersion. The slab is Mo66, with its lowest 30 atoms held, in a cell of 1.11 nm² by 25 Å, with a dipole correction. Its k-mesh is 2×2 shifted for structures and 3×3 for energies, which are extrapolated from a Gaussian smearing of 0.2 eV. Each energy had a search for lower electronic states. rev-vdW-DF2's also tested for a magnet, and the other methods have spin only where it found one. In a bond or a structure the slab's atoms are marked (s) and the layer's (l), and z is from the slab's highest atom under the layer alone. Atoms count as bonded within 1.22 times the sum of their covalent radii plus 0.1 Å, and hollows of different stacking aren't told apart. Wavenumbers are with the slab held still, so by the reduced mass the stretch of a bond to one of its atoms is too low, by up to about half where that atom is much the lighter. The layer is held still too, so the stretch of a heavy atom's bond to one of its light atoms can be several times too low. The layer serves as the surface. Its atoms stay near their places in the lowest arrangement found in which all touch the slab, and none of the slab's moves by over about 1.8 Å. Each energy is taken against that layer alone. Whatever the equation names is added to the whole layer. Whether such a layer would form, or last at a process's temperature, isn't tested here.", "the_layer_alone_in_rev-vdW-DF2": {"copies_by_their_bonds": {"Si to 6 Mo": 6}, "contacts_of_bonding_length_between_copies": {"Si–Si": 6}}, "known_errors": ["Against 9 binding energies of H, O and small molecules on Ru, Rh and Ir, derived from measurements, the mean absolute error was 0.33 eV (29% of the mean size) in rev-vdW-DF2, 0.49 (43%) in r²SCAN+rVV10, 0.33 (29%) in optB88-vdW and 0.29 (25%) in RPBE. In rev-vdW-DF2, all of them were too strong. RPBE's error is mostly that of NH₃ and two alkanes, which it binds too weakly or not at all. In rev-vdW-DF2, 7 differences between them of over 0.2 eV (0.61 on average) were 25% off, and 100% had the right sign. So rev-vdW-DF2 missed our pass mark (0.2 eV and 25%, with differences under 50% off and 85% right in sign). Trends between faces are barely tested. No measured case had a halogen, a precursor or a large ligand, or was on Mo or a compound.", "That check is of clean faces. Among spectators only two values were checked, water's binding among O on Ru and CO's barrier to burning among O on Rh (with 0.44 of a layer, against the measured 0.5), and the mean absolute error was 0.18 eV (20% of the mean size) in rev-vdW-DF2, 0.33 (37%) in r²SCAN+rVV10, 0.18 (21%) in optB88-vdW and 0.27 (30%) in RPBE. These are too few for a pass.", "A lower arrangement may exist. A fragment that is no step's reactant has seldom had such a start.", "Of 161 random states and tops on covered faces, a search twice as long from another seed found one lower by over 0.1 eV for 29 (18%), by 1.12 eV at most, and only a higher one for 25. It found one for 1 of the 2 that had none.", "In 14 random cases with no spin in the narrower cells, VASP's r²SCAN+rVV10 gave the saddles' heights over their two ends within 0.008 eV of this program's on average (1.0% of their mean size), and 0.04 eV at worst."], "search": "The learned potential PET-MAD relaxed 32 starts, and then 16 changes to the lowest. Another learned potential relaxed the lowest again, with more starts. DFT relaxed 2 of the proposed structures.", "reaction": "SiH4(g) → SiH3* + 0.5 H2(g)", "its_energy_eV": {"covered": {"rev-vdW-DF2": -1.9, "r²SCAN+rVV10": -2.09, "optB88-vdW": -1.71, "RPBE": -1.29, "range": "0.80 eV, 46% of their mean size (0.38 eV without RPBE)", "signs": "agree"}, "clean": {"rev-vdW-DF2": -2.44, "r²SCAN+rVV10": -2.74, "optB88-vdW": -2.24, "RPBE": -1.89}}, "rise_from_the_clean_face_eV": {"rev-vdW-DF2": 0.54, "r²SCAN+rVV10": 0.65, "optB88-vdW": 0.53, "RPBE": 0.6, "range": "0.12 eV, 21% of their mean size (0.12 eV without RPBE)", "signs": "agree"}, "in_rev-vdW-DF2": {"bonded": "Si to 3 Mo; H to 1 Mo (×2)", "bonded_on_the_clean_face": "Si to 6 Mo; H to 1 Mo (×2)", "bonds_to_the_slab_Å": {"Si1–Mo(s)": [2.51, 2.58, 2.59], "H2–Mo(s)": [1.88], "H4–Mo(s)": [1.88]}, "own_bonds_Å": {"Si1–H2": 1.67, "Si1–H3": 1.49, "Si1–H4": 1.66}, "bader_charge_e": -0.39, "bader_charges_e": {"Si1": 1.36, "H2": -0.56, "H3": -0.62, "H4": -0.58}, "work_function_eV": {"the_layer_alone": 4.76, "with_it": 4.69}, "wavenumbers_cm-1": "184 207 320 464 558 574 605 1254 1307 1386 1403 2136", "structure_Å": "Si1 0.00 0.00 1.60; H2 -0.20 1.63 1.91; H3 -0.41 -0.48 2.95; H4 1.62 -0.21 1.86; Mo(s) -0.99 -0.46 -0.66; Mo(s) 0.05 2.11 0.11; Mo(s) 2.09 0.13 0.07"}, "doubts": ["Some of these results are doubtful; see the notes after them."], "notes_on_the_results": {"doubts": ["In rev-vdW-DF2 1 of 2 starts of SiH3* didn't stay as they were. The lowest of those became SiH2* + H*, 0.22 eV below the given state, which may be short-lived."]}, "run_times": ["a search for a fragment's layers with the learned potential PET-MAD (92 atoms): 1,812 s on 16 vCPUs (AMD EPYC).", "anneals by molecular dynamics, and relaxations with a learned potential, and not DFT (72 atoms): 118 s on one shared H100.", "relaxations with a learned potential, and not DFT, 2 runs (72 to 76 atoms): 1 to 5 s each on one shared H100.", "rev-vdW-DF2 relaxation of a slab in our DFT code, 4 runs (72 to 76 atoms): 66 to 179 s each on 16 vCPUs (AMD EPYC, Intel Xeon).", "rev-vdW-DF2 single point on a slab in our DFT code, with a search for lower electronic states, 3 runs (72 to 76 atoms): 23 to 647 s each on 16 vCPUs (AMD EPYC, Intel Xeon).", "a search for a fragment's poses with the learned potential PET-MAD (76 atoms): 106 s on 16 vCPUs (AMD EPYC).", "r²SCAN+rVV10 single point on a slab in our DFT code, with a search for lower electronic states, 2 runs (72 to 76 atoms): 201 to 210 s each on 16 vCPUs (AMD EPYC, Intel Xeon).", "optB88-vdW single point on a slab in our DFT code, with a search for lower electronic states, 2 runs (72 to 76 atoms): 59 to 128 s each on 16 vCPUs (Intel Xeon).", "RPBE single point on a slab in our DFT code, with a search for lower electronic states, 2 runs (72 to 76 atoms): 57 to 77 s each on 16 vCPUs (AMD EPYC, Intel Xeon).", "rev-vdW-DF2 force constants of an adsorbate by finite differences in our DFT code (76 atoms): 281 s on 16 vCPUs (AMD EPYC)."]}